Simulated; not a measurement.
{"formula": "La6IrSe5", "space_group": "C2/m", "property": "electric field gradients and quadrupole couplings", "method": {"name": "r²SCAN+rVV10", "program": "dft", "known_error": "These runs use the DFT code's usual PAW data, as the ground state did."}, "notes": ["The gradients are for atoms at rest. Vzz is the tensor's principal value of largest size. A coupling is the size of eQVzz/h, for the isotope's tabulated quadrupole moment Q (Stone, IAEA, INDC(NDS)-0833, 2021). A site's number counts its element's sites in the structure's order.", "Spin–orbit coupling is left out, which can move the gradients at and beside Ir. In our tests it moved some heavy elements' by next to nothing, and Bi's in Bi₂Se₃ by over half.", "The gradients are those of the magnetic state, whose order, uneven filling of the orbitals or slight distortion can give a site a gradient or an asymmetry that the structure's symmetry forbids. Where it makes a site's atoms differ, the largest is given. An NQR line leaves out the hyperfine field of that order, which would split it."], "caution": "Some of these results are doubtful; see the notes after them.", "structure": {"cell": {"a": 7.49, "b": 12.913, "c": 7.448, "beta": 109.58}, "sites": [["La", "4i", 0.2371, 0, 0.757], ["La", "8j", 0.2377, 0.1585, 0.2388], ["Ir", "2a", 0, 0, 0], ["Se", "2d", 0, 0.5, 0.5], ["Se", "4g", 0, 0.3341, 0], ["Se", "4h", 0, 0.1743, 0.5]], "relaxed_in": "r²SCAN+rVV10", "starting_structure": "a calculated one from the Alexandria database"}, "values": {"sites": {"La1": {"Vzz_1e21_V_per_m2": -3.07, "asymmetry": 0.05, "isotope": "139La", "quadrupole_coupling_size_MHz": 15.3, "highest_NQR_line_MHz": 3.27}, "La2": {"Vzz_1e21_V_per_m2": -2.59, "asymmetry": 0.14, "isotope": "139La", "quadrupole_coupling_size_MHz": 12.9, "highest_NQR_line_MHz": 2.76}, "Ir": {"Vzz_1e21_V_per_m2": -6.16, "asymmetry": 0.45, "Vzz_axis": "towards a neighbouring La", "isotope": "191Ir", "quadrupole_coupling_size_MHz": 122, "highest_NQR_line_MHz": 62.8}, "Se1": {"Vzz_1e21_V_per_m2": 4.96, "asymmetry": 0.34}, "Se2": {"Vzz_1e21_V_per_m2": 1.14, "asymmetry": 0.18}, "Se3": {"Vzz_1e21_V_per_m2": -2.53, "asymmetry": 0.24}}}, "ground_state": {"method": "r²SCAN+rVV10", "program": "dft", "energy_above_hull_meV_per_atom": 0, "magnetic_order": "ferromagnetic", "kind_of_order_is_decided_in_this_method": false}, "notes_on_the_results": {"notes": ["At Ir, a coarser mesh of k-points changes the gradient by 7%.", "By Löwdin's projections in the DFT code, Ir's d orbitals hold 8.05 electrons, and dxy + dx²−y² − (dxz + dyz)/2 − dz² is 0.00, with z along the axis of Vzz. These counts move charge from anions to cations, so they compare only between sites with like neighbours, and to about 0.03 electron. A positive imbalance makes Vzz more positive, but uneven p orbitals, which aren't counted, often outweigh it.", "The gradient at Ir is less sure than the known error says.", "At La1, La2, Se1, Se2 and Se3, a coarser mesh of k-points may change the gradient by up to a quarter, or by 0.04 × 10²¹ V/m² where it is small.", "The remaining notes are on the crystal's structure and ground state.", "The magnetic order is undecided, since the lowest states are too close to rank with confidence. DFT often gives a metal weak moments that the real one lacks, so this one's may not be real."]}, "run_times": {"this_property": ["r²SCAN+rVV10 single point with electric field gradients (12 atoms, 576 k-points, spin-polarised): 5.3 min on 16 vCPUs (Intel Xeon).", "r²SCAN+rVV10 single point with electric field gradients on a coarser k-mesh as a check (12 atoms, 288 k-points, spin-polarised): 84 s on 16 vCPUs (Intel Xeon).", "r²SCAN+rVV10 single point (12 atoms, 288 k-points, spin-polarised): 1.7 min on 16 vCPUs (AMD EPYC).", "Together these used 2.2 vCPU-hours."]}}